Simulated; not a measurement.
{"formula": "Sr3Pd3Zn2", "space_group": "Cmcm", "property": "optical response and colour of a metal", "method": {"name": "r²SCAN", "program": "dft", "known_error": "In our tests on 21 metals, its reflectance near 633 nm missed the measured one by 4 percentage points in the median, but by 19 to 28 in copper, TiN and AuAl₂, and in an earlier test by 38 in VN."}, "notes": ["The spectrum is that of independent particles, without local fields or spin–orbit coupling. The free electrons' damping isn't calculated, but taken as 0.1 eV. The transitions between bands are smeared by 0.1 eV, and their lifetimes, which would smooth peaks and dips, are left out.", "A reflectance is a flat surface's at normal incidence, and the colour is that of its mirror reflection in daylight. They and ε are means over polarisations. The film is free-standing and has that mean ε, and the sunlight is AM1.5G. The sphere is far smaller than the wavelength, and a value for a range is a mean over photon energy.", "The lowest plasmon is taken as the first energy at which ε₁ rises through zero with an ε₂ under 2, or under 5 if that zero is sharp. The strongest peak of energy loss can lie far higher."], "structure": {"cell": {"a": 4.463, "b": 11.316, "c": 15.014}, "sites": [["Sr", "4c", 0, 0.131, 0.25], ["Sr", "8f", 0, 0.4149, 0.1076], ["Pd", "4c", 0, 0.8188, 0.25], ["Pd", "8f", 0, 0.118, 0.0379], ["Zn", "8f", 0, 0.2866, 0.5895]], "relaxed_in": "r²SCAN", "starting_structure": "a calculated one from the Alexandria database"}, "values": {"unscreened_plasma_energy_of_free_electrons_eV": 3.26, "least_unscreened_plasma_energy_over_polarisations_eV": 2.55, "polarisation_of_plasmon_and_onset": "along c", "lowest_plasmon_eV": 6.8, "interband_onset_eV": null, "reflectance_percent": {"450 nm": 45, "550 nm": 55, "633 nm": 58, "650 nm": 58}, "permittivity_at_633_nm": {"ε1": -5.9, "ε2": 14}, "interband_ε2": {"0.5 eV": 68, "0.75 eV": 50, "1 eV": 28, "1.25 eV": 21, "1.5 eV": 20, "2 eV": 13, "3 eV": 7.9, "5 eV": 3.3}, "plasmonic_quality_−ε1/ε2_at_633_nm": 0.43, "colour_CIELAB": {"L*": 79, "a*": -1, "b*": 9, "C*": 9}, "sunlight_absorbed_by_an_opaque_piece_percent": 40, "daylight_through_a_10_nm_film_percent": 37, "width_of_hyperbolic_range_eV": 0.0, "absorption_of_a_small_sphere_in_water_um2_per_um3": {"400 to 700 nm": 27, "700 to 1350 nm": 6.7}, "mean_interband_ε2_from_800_to_2500_nm": 36}, "ground_state": {"method": "r²SCAN", "program": "dft", "energy_above_hull_meV_per_atom": 20, "magnetic_order": "none"}, "notes_on_the_results": {"notes": ["The free electrons' plasma energy is 3.26 eV (3.3 along a, 2.5 along b and 3.8 along c). The plasmon is given for light polarised along c, where the crystal conducts best. With the transitions between bands, the lowest plasmon lies at 6.80 eV, where that polarisation's ε₁ rises through zero and ε₂, with the free electrons' part, is 1.4. By axis, the lowest plasmons are: 6.83 eV along a, 6.64 eV (a zero at 0.36 eV is too damped) along b and 6.80 eV along c.", "For light polarised along c, the ε₂ of the transitions between bands is already over 1 at 0.3 eV, the lowest energy that is looked at, so no onset is given. A clear window, in which it stays under 1 just above the plasmon, is looked for only where the plasmon lies under 5 eV.", "At 633 nm, depending on the polarisation, it reflects 53% along a, 60% along b and 60% along c, a contrast of 8 points by the unrounded values.", "The absorption of a small sphere of it in water has no strong, clear peak between 0.5 and 5 eV, but rises to 119 μm² per μm³ by 5 eV. The sphere's plasmon needs ε₁ near −3.5 and a small ε₂.", "From 0.36 eV to 0.54 eV, ε₁ is negative for one polarisation and positive for another, and that is the widest of several such stretches. But to count as hyperbolic it has to be larger in size than ε₂ in both, and no such range is 0.05 eV wide. Within that stretch it comes nearest at 0.44 eV, where ε is −15 + 69i along a, 5.8 + 77i along b and −40 + 93i along c."]}, "run_times": {"this_property": ["r²SCAN single point with independent-particle optics (16 atoms, 160 k-points, 40-point k-mesh for the optics, 277 bands, k·p interpolation between the k-points): 4.4 min on 4 vCPUs (AMD EPYC)."]}}